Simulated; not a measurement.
{"formula": "Ca2Sc2Sb2P", "space_group": "I4/mmm", "property": "relaxed structure and formation energy", "method": {"name": "r²SCAN+rVV10", "program": "dft"}, "notes": ["A learned potential took the relaxation's first steps, and DFT finished it. No distortion of lower symmetry was looked for, except any that an order of spins or orbitals brings, so the crystal may be unstable against one.", "The values with spin–orbit coupling rest on a further run, with no atom moved. All the others leave it out.", "The hull is built from a list of measured and predicted phases of these elements, in the same method. Most of those were relaxed by a learned potential and then loosely by DFT, which in a few left the potential's cell as it was.", "In our tests the cohesive energies of 22 transition metals missed by 0.4 eV per atom on average, and a compound carries its elements' errors in proportion.", "The states at the Fermi level are averaged over about 0.1 eV.", "Our list of phases has no other structure of this formula, so none was compared."], "values": {"formation_energy_eV_per_atom": -1.224, "energy_above_hull_meV_per_atom": 98, "cohesive_energy_eV_per_atom": 4.37, "band_gap_eV": 0.0, "states_at_fermi_level_per_eV_per_atom": 0.6, "unenhanced_sommerfeld_coefficient_mJ_per_K2_per_mol_of_atoms": 1.4, "density_g_per_cm3": 3.9, "volume_Å3_per_atom": 27.02, "magnetic_order": "none", "formation_energy_with_spin_orbit_eV_per_atom": -1.224, "band_gap_with_spin_orbit_eV": 0.0, "states_at_fermi_level_with_spin_orbit_per_eV_per_atom": 0.6, "dimensions_of_bonding": 3, "is_polar": false, "nearest_neighbours_Å": {"Sc–P": 2.43, "Ca–P": 2.77, "Ca–Sb": 3.16}, "neighbours": {"Ca": "1 P at 2.77 Å and 5 Sb (1 at 3.16 and 4 at 3.51 Å)", "Sc": "2 P at 2.43 Å (180° apart), 4 Sb at 3.20 Å and 4 Sc at 3.44 Å", "Sb": "5 Ca (1 at 3.16 and 4 at 3.51 Å) and 4 Sc at 3.20 Å", "P": "4 Sc at 2.43 Å and 2 Ca at 2.77 Å [PSc₄Ca₂ octahedron]"}, "shortest_distances_of_other_pairs_Å": {"Ca–Sc": 3.69}, "lowest_mixture_of_other_formulas": [{"formula": "Ca3ScSb3", "space_group": "R3c", "share_of_atoms": 0.429, "formation_energy_eV_per_atom": -1.216, "structure_is_from": "our own calculations"}, {"formula": "ScP", "space_group": "Fm-3m", "share_of_atoms": 0.245, "formation_energy_eV_per_atom": -1.709, "structure_is_from": "the Materials Project"}, {"formula": "Ca5Sb3", "space_group": "Pnma", "share_of_atoms": 0.163, "formation_energy_eV_per_atom": -1.196, "structure_is_from": "the Materials Project"}, {"formula": "Sc5Sb2P", "space_group": "Pnma", "share_of_atoms": 0.163, "formation_energy_eV_per_atom": -1.149, "structure_is_by_analogy": true}], "energy_above_that_mixture_meV_per_atom": 98}, "structure": {"cell": {"a": 4.862, "c": 16.007}, "sites": [["Ca", "4e", 0, 0, 0.1732], ["Sc", "4c", 0, 0.5, 0], ["Sb", "4e", 0, 0, 0.3704], ["P", "2a", 0, 0, 0]], "relaxed_in": "r²SCAN+rVV10", "before_relaxation": {"source": "a calculated one from the Alexandria database", "space_group": "I4/mmm", "cell": {"a": 4.891, "c": 16.085}, "sites": [["Ca", "4e", 0, 0, 0.173], ["Sc", "4c", 0, 0.5, 0], ["Sb", "4e", 0, 0, 0.3706], ["P", "2a", 0, 0, 0]]}}, "notes_on_the_results": {"notes": ["The formation energy is relative to fcc Ca, hcp Sc (ferromagnetic in r²SCAN+rVV10, unlike the real metal; the moments lower that metal by about 40 meV per Sc atom), rhombohedral Sb and black P (measured enthalpies usually start from red P or else from white P, which lies higher).", "No lower state came from starting with parallel or opposed spins."], "on_the_method": {"known_error": "On compounds with a large volume per atom in our tests, it missed measured formation enthalpies by 0.06 eV per atom and volumes by 1.7% on average. Its competing phases and elements may have used any of our builds. Put on one zero, their energies agreed within 0.13 meV per atom in nine of ten, but about one magnetic run in fifty ended in another state."}}, "run_times": {"relaxation_and_ground_state": ["The learned potential PET-MAD, first guess at the structure, which DFT may not use (7 atoms): 10 s on 4 vCPUs (AMD EPYC).", "r²SCAN+rVV10 single point, 7 runs (7 atoms): from 7 s (200 k-points, light settings) to 18 s (200 k-points, spin-polarised, light settings) on 4 vCPUs (AMD EPYC), summing to 84 s.", "r²SCAN+rVV10 single point, 3 runs (14 atoms, spin-polarised, light settings): from 7 s (100 k-points) to 10 s (128 k-points) on 16 vCPUs (AMD EPYC), summing to 25 s.", "r²SCAN+rVV10 relaxation (7 atoms, 243 k-points, 5 steps): 8 s on 16 vCPUs (AMD EPYC).", "r²SCAN+rVV10 single point with band energies (7 atoms, 243 k-points, bands at 127 k-points): 8 s on 16 vCPUs (AMD EPYC).", "r²SCAN+rVV10 single point with density of states (7 atoms, 147 k-points, 1,176-point k-mesh for the density of states): 10 s on 16 vCPUs (AMD EPYC).", "r²SCAN+rVV10+SOC single point with density of states (7 atoms, 147 k-points, 1,176-point k-mesh for the density of states): 17 s on 16 vCPUs (AMD EPYC).", "Together these used 24 vCPU-minutes."]}}